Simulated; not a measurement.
{"formula": "Cr4RhPd", "space_group": "F-43m", "property": "plasma frequency and Fermi velocity", "method": {"name": "r²SCAN", "program": "The DFT code and BoltzTraP2 26.3.1", "known_error": "In our tests on 28 metals, its plasma frequencies missed the measured ones by 13% in the median and were mostly too high, most of all in the magnets Fe and FeSn, at 1.7 and 2.6 times the measured."}, "notes": ["BoltzTraP2 interpolated the bands from 555 irreducible k-points. The sums over the Fermi surface are at 300 K, without spin–orbit coupling, averaged over magnetic domains. The plasma frequency is Drude's, unscreened. All electrons are taken to have one mean free path λ, which isn't calculated. Correlations that make electrons heavier are left out.", "These are the figures of the magnetic order that is given, and can change much with that order.", "The remaining notes are on the crystal's structure and ground state.", "r²SCAN can give a metal moments that are too large, or that the real one lacks, and can choose the wrong order."], "caution": "The crystal's structure or ground state is in some doubt; see the notes after the results.", "values": {"plasma_frequency_eV": 2.3, "rms_fermi_velocity_1e5_m_per_s": 1.87, "resistivity_times_mean_free_path_1e-16_ohm_m2": 19.0}, "structure": {"cell": {"a": 6.889}, "sites": [["Cr", "16e", 0.6246, 0.6246, 0.6246], ["Rh", "4a", 0, 0, 0], ["Pd", "4c", 0.25, 0.25, 0.25]], "relaxed_in": "r²SCAN", "starting_structure": "a calculated one from the Alexandria database"}, "ground_state": {"method": "r²SCAN", "program": "dft", "energy_above_hull_meV_per_atom": 327, "magnetic_order": "antiferromagnetic"}, "notes_on_the_results": {"notes": ["On their own k-mesh, these sums have 0.79 states per eV and atom at the Fermi level.", "The remaining notes are on the crystal's structure and ground state.", "In its magnetic order, a distortion strains the crystal by up to 2.0% and shifts atoms by up to 0.05 Å, which is averaged out in the structure that is given."]}, "run_times": {"this_property": ["r²SCAN single point with band energies, 6 runs (12 atoms, 500 k-points, spin-polarised): from 37 s (bands at 320 k-points) to 91 s (bands at 278 k-points) on 16 vCPUs, summing to 6.1 min.", "BoltzTraP2, band interpolation and Boltzmann transport, 3 runs (12 atoms, 22 bands): from 5 s (93 irreducible k-points) to 6 s (555 irreducible k-points) on 4 vCPUs (Intel Xeon), summing to 16 s.", "Together these used 99 vCPU-minutes."]}}